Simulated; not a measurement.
{"film": "amorphous In–Ga–Zn oxide (In:Ga:Zn = 1:1:4)", "defect": "one added H", "method": "Plane-wave PAW DFT in VASP 6.6.1, with the potentials In_d, Ga_d_GW, Zn, O and H, at 450 eV, in a periodic amorphous cell of about 72 metal atoms, made self-consistent at the one k-point (¼, ¼, ¼). Each run begins with a rough one in PBEsol, which in a charged cell gives a BRMIX warning, as it starts from neutral atoms. Every run is a single point at a structure that r²SCAN relaxed in our DFT code, in a cell that a learned potential had quenched. A defect's structure is a minimum from a search about one site. It needn't be the lowest there, nor its charge the stable one. The cell has one defect for about 100 O, and a uniform background cancels any charge. Its O are matched to the perfect film's by the least movement, which also names any vacant site, and a distance from the defect is from the nearest of that site and its H. r²SCAN and LAK are meta-GGAs, and HSE06 is a screened hybrid. A hyperfine coupling, as ESR or ENDOR sees it, is between the cell's one unpaired electron and a nucleus, with the atoms at rest, scalar relativity and no spin–orbit coupling. It has an isotropic (Fermi contact) part and a dipolar one, and its principal values include both. The core's polarisation is included for O, and left out for the metals. The nuclear g-factors are 5.586 for ¹H, −0.758 for ¹⁷O, 1.231 for ¹¹⁵In, 1.344 for ⁶⁹Ga and 0.350 for ⁶⁷Zn, from PySCF's table. An atom's spin is that within its own sphere, so the atoms' spins add up to less than one, and H's small sphere holds only about 37% of a neutral H atom's. The spread is the share of the atoms over which the spin lies, by the participation ratio of their spins' sizes. The pattern's standard deviation is that in field of all the ESR lines together, resolved splittings included, from the couplings of all the cell's In, Ga and H, taken as those isotopes, over all directions, at a g of 2 and in a much greater field. It isn't one line's width, and where one nucleus gives most of it, ESR may see separate lines. In, Ga and Zn count as bonded to O within 2.65, 2.35 and 2.5 Å, and to H within 2.45, 2.2 and 2.25, and H to O within 1.3.", "film's_making": "The film is modelled by 6 cubic, periodic and stoichiometric cells of 156 atoms, with no surface and no hydrogen of their own. A learned potential cooled each from a melt, at 10 K/ps from 1,900 to 700 K, at no pressure. 2 more of this film's cells were dropped for beginning to crystallise. r²SCAN relaxed the cells to zero pressure, though a cube keeps a shear stress of about 1 GPa, and aged them: it put a vacancy (neutral, and +2) or a proton at each O, or a hydride beside each metal atom, relaxed, undid that and relaxed again, and kept any form that was over 0.04 eV lower with no O–O or metal–metal bond. A wider search can still find lower ones. A sputtered or ALD film isn't made so, and its structure may differ.", "known_errors": "Such a form is almost never the stable one, and many sites have none. Of about 2,100, 99% lay over the mean of the two neighbouring charges in HSE06, and a neutral H atom by 1.7 to 3.2 eV. In eight small radicals in r²SCAN, each element's largest principal values were on average within 3% of those of PySCF with all electrons. In another, whose spin lies in a p orbital of O, r²SCAN's isotropic part there was 50% too large, and HSE06's 4%. At a Zn with spin in its d shell, the core's term that is left out can exceed the isotropic coupling. In six defects' cells in r²SCAN, four k-points moved the largest isotropic coupling by at most 3%, though in three the gap closed, so a larger cell, which wasn't tried, might not hold the electron so. LAK's and HSE06's values are at r²SCAN's structure, and would differ at their own. No second code has repeated a film.", "lab_check": "Against the largest principal values at ten nuclei, of interstitial Zn in ZnSe, H in CaF₂, muonium in MgO and the radicals ZnH, GaO and InO, HSE06's median miss was 5%, with eight within 30%, which passes our bars of 15% and three quarters. r²SCAN's was 5%, and LAK's 6%. But the only Ga and In among them, in GaO and InO, were 46 and 68% too small in HSE06, 30 and 44% in r²SCAN, and 10 and 12% in LAK. We found no measured coupling of a vacancy, or in a film.", "series": "Hyperfine couplings: added H atoms in amorphous In–Ga–Zn oxide (In:Ga:Zn = 1:1:4)", "cell": {"name": "cell 4, site 130", "atoms_with_no_defect": "In12 Ga12 Zn48 O84", "side_Å": 12.52, "film's_density_g/cm³": 5.7}, "charge": "0", "hydrogen_is": "H on metal", "about_this_form": ["This form is a minimum in r²SCAN, but not in HSE06. Relaxing it in HSE06 in our DFT code led to another structure, with a move of 1.7 Å and a formation energy about 2.3 eV lower, whose highest electron lies in the conduction band. All values here, HSE06's included, are at r²SCAN's structure."], "electrons": "one fewer than O²⁻, OH⁻, H⁻ and H₂ need, as with a neutral H atom or a hole on O", "spin's_spread": {"r²SCAN": 0.083, "LAK": 0.084, "HSE06": 0.05}, "atom_with_the_most_spin_in_its_sphere": {"r²SCAN": "O 113", "LAK": "O 113", "HSE06": "O 113"}, "nuclei,_which_are_any_H_and_the_atoms_with_the_most_spin_or_contact_density": [{"nucleus": "¹H of atom 156", "neighbours_(and_how_many_O_each_metal_has)": "Zn at 1.67 Å (3 O), Zn at 1.70 Å (4 O); nearest O at 2.57 and 2.63 Å", "spin_in_s,_p_and_d": {"r²SCAN": "0.111 0.000 0.000", "LAK": "0.109 0.000 0.000", "HSE06": "0.157 0.000 0.000"}, "isotropic_coupling_MHz": {"HSE06": 597}, "principal_values_MHz": {"HSE06": [595, 596, 599]}}, {"nucleus": "¹⁷O of atom 113", "neighbours_(and_how_many_O_each_metal_has)": "Zn at 1.99 Å (4 O), Zn at 2.16 Å (5 O), In at 2.21 Å (5 O), In at 2.22 Å (6 O)", "from_the_defect_Å": 2.57, "in_the_perfect_film": "Zn at 1.96 Å (4 O), Zn at 2.13 Å (5 O), In at 2.17 Å (5 O), In at 2.20 Å (6 O)", "moved_from_there_Å": 0.17, "spin_in_s,_p_and_d": {"r²SCAN": "0.003 0.159 0.000", "LAK": "0.004 0.163 0.000", "HSE06": "0.005 0.219 0.000"}, "isotropic_coupling_MHz": {"HSE06": -22}, "principal_values_MHz": {"HSE06": [18, 19, -104]}}, {"nucleus": "⁶⁷Zn of atom 29", "neighbours": "O at 1.99, 2.00, 2.01 and 2.04 Å; H at 1.70 Å; nearest metal Zn at 3.02 Å", "from_the_defect_Å": 1.7, "in_the_perfect_film": "O at 1.96, 1.96, 1.97 and 2.06 Å; nearest metal Zn at 3.03 Å", "moved_from_there_Å": 0.1, "spin_in_s,_p_and_d": {"r²SCAN": "-0.011 -0.004 0.087", "LAK": "-0.011 -0.005 0.090", "HSE06": "-0.017 -0.005 0.092"}, "isotropic_coupling_MHz": {"HSE06": -73.6}, "principal_values_MHz": {"HSE06": [-56.3, -70.3, -94.1]}}, {"nucleus": "⁶⁷Zn of atom 37", "neighbours": "O at 1.86, 1.96 and 2.13 Å; H at 1.67 Å; nearest metal Ga at 2.68 Å", "from_the_defect_Å": 1.67, "in_the_perfect_film": "O at 1.91, 1.93, 1.96 and 2.23 Å; nearest metal In at 3.00 Å", "moved_from_there_Å": 0.96, "spin_in_s,_p_and_d": {"r²SCAN": "-0.001 0.023 0.042", "LAK": "-0.001 0.023 0.044", "HSE06": "-0.002 0.031 0.043"}, "isotropic_coupling_MHz": {"HSE06": -14.7}, "principal_values_MHz": {"HSE06": [5.4, -20.1, -29.3]}}, {"nucleus": "¹⁷O of atom 84", "neighbours_(and_how_many_O_each_metal_has)": "Ga at 1.82 Å (4 O), Zn at 1.96 Å (3 O), In at 2.15 Å (5 O)", "from_the_defect_Å": 2.82, "in_the_perfect_film": "Ga at 1.83 Å (4 O), Zn at 1.93 Å (4 O), In at 2.22 Å (6 O)", "moved_from_there_Å": 0.2, "spin_in_s,_p_and_d": {"r²SCAN": "0.001 0.053 0.000", "LAK": "0.001 0.053 0.000", "HSE06": "0.001 0.061 0.000"}, "isotropic_coupling_MHz": {"HSE06": -6.8}, "principal_values_MHz": {"HSE06": [5.1, 5.3, -30.7]}}, {"nucleus": "¹¹⁵In of atom 6", "neighbours": "O at 2.08, 2.13, 2.13, 2.20 and 2.21 Å; nearest metal Zn at 3.03 Å", "from_the_defect_Å": 3.76, "in_the_perfect_film": "O at 2.08, 2.13, 2.13, 2.17 and 2.37 Å; nearest metal Zn at 3.03 Å", "moved_from_there_Å": 0.21, "spin_in_s,_p_and_d": {"r²SCAN": "-0.002 -0.002 0.001", "LAK": "-0.002 -0.003 0.001", "HSE06": "-0.002 -0.003 0.001"}, "isotropic_coupling_MHz": {"HSE06": -61.0}, "principal_values_MHz": {"HSE06": [-60.1, -60.5, -62.3]}}, {"nucleus": "⁶⁷Zn of atom 38", "neighbours": "O at 1.95, 2.10, 2.15, 2.16 and 2.19 Å; nearest metal Zn at 2.67 Å", "from_the_defect_Å": 4.4, "in_the_perfect_film": "O at 1.97, 2.04, 2.05, 2.13 and 2.36 Å; nearest metal Zn at 2.69 Å", "moved_from_there_Å": 0.23, "spin_in_s,_p_and_d": {"r²SCAN": "-0.003 -0.002 0.009", "LAK": "-0.003 -0.002 0.009", "HSE06": "-0.004 -0.002 0.007"}, "isotropic_coupling_MHz": {"HSE06": -15.6}, "principal_values_MHz": {"HSE06": [-14.6, -15.1, -17.1]}}], "ESR_pattern's_standard_deviation_mT": {"whole": {"r²SCAN": 11.2, "LAK": 11.4, "HSE06": 13.7}, "without_the_nucleus_that_adds_most": {"r²SCAN": 8.1, "LAK": 8.7, "HSE06": 8.6}}, "run_times": ["r²SCAN single point with spin, and hyperfine couplings, in VASP (157 atoms): 1,680 s on 16 vCPUs (Intel Xeon).", "LAK single point with spin, and hyperfine couplings, in VASP (157 atoms): 1,330 s on 16 vCPUs (Intel Xeon).", "HSE06 single point with spin, and hyperfine couplings, in VASP (157 atoms): 4,029 s on 32 vCPUs (AMD EPYC)."]}